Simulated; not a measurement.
{"material": "amorphous Ge₁₃Sb₉Te₇₈", "nominal_atomic_percent": {"Ge": 13.0, "Sb": 9.0, "Te": 78.0}, "how_its_cells_were_made": "A learned potential (a NEP) cooled 6 melts of about 100 atoms (starting temperature 1200 K) at 0.7 K/ps, under 0.3 GPa, and another, PET-MAD, annealed them. VASP, in r²SCAN+rVV10 without spin, then relaxed each glass's atoms and volume at 0 K. The melts were cooled under a load, which was chosen to bring six trial glasses near their measured densities. So fast a quench leaves more disorder than a real glass has, and the composition may really crystallise or unmix.", "cell": "Number 3 of 6. One cell's values scatter about the glass's.", "atoms_in_the_cell": {"Ge": 13, "Sb": 8, "Te": 76}, "structure": {"method": "A learned potential's quench, last relaxed in r²SCAN+rVV10 by our DFT code.", "cubic_cell_side_angstrom": 15.113, "positions_angstrom": {"Ge": [[8.91, 14.22, 1.7], [10.97, 13.14, 0.88], [8.08, 0.45, 9.16], [2.64, 5.27, 14.84], [14.97, 4.71, 2.66], [5.62, 7.75, 0.34], [13.7, 1.19, 3.68], [14.79, 2.32, 15.06], [2.11, 15.09, 2.94], [9.92, 10.96, 3.47], [10.78, 8.4, 5.57], [13.52, 11.6, 13.31], [3.24, 11.47, 1.11]], "Sb": [[6.74, 15.11, 5.8], [12.69, 13.04, 7.36], [2.05, 2.42, 11.98], [5.06, 5.82, 11.9], [1.2, 11.17, 8.44], [11.64, 4.83, 5.03], [5.49, 11.12, 7.82], [7.69, 10.83, 14.46]], "Te": [[9.18, 11.95, 12.23], [2.84, 7.48, 6.96], [8.85, 5.02, 4.43], [5.59, 1.33, 12.04], [7.38, 14.75, 14.82], [5.52, 10.34, 12.21], [5.76, 1.08, 2.09], [9.58, 10.42, 6.76], [3.95, 13.15, 14.35], [4.78, 3.91, 13.98], [3.34, 0.52, 0.51], [7.27, 6.82, 7.48], [11.63, 7.25, 2.18], [12.6, 10.37, 8.34], [5.4, 4.42, 5.31], [5.68, 5.71, 1.9], [1.73, 8.05, 2.13], [13.7, 7.08, 9.61], [5.46, 8.11, 9.16], [7.04, 9.91, 5.63], [0.57, 4.45, 13.29], [4.31, 6.8, 4.27], [12.22, 5.01, 14.31], [9.76, 4.88, 0.49], [4.33, 1.96, 4.47], [10.34, 2.6, 6.28], [7.82, 2.92, 12.39], [12.51, 2.37, 13.49], [1.1, 10.16, 0.34], [7.98, 8.03, 14.35], [2.57, 5.37, 10.57], [6.68, 14.14, 10.84], [3.13, 10.21, 6.37], [9.1, 7.7, 3.57], [4.49, 13.63, 6.68], [9.07, 2.16, 14.94], [11.94, 1.36, 8.33], [11.39, 0.11, 4.67], [12.31, 13.97, 13.96], [8.86, 13.87, 7.38], [14.71, 12.73, 11.11], [2.21, 11.27, 12.07], [14.51, 9.26, 6.72], [2.2, 3.75, 1.94], [12.76, 3.26, 2.38], [0.25, 5.97, 4.91], [3.69, 7.77, 13.54], [10.41, 10.62, 0.7], [0.44, 2.01, 9.71], [12.16, 4.96, 10.41], [11.48, 10.43, 11.8], [5.18, 9.81, 1.9], [14.51, 6.72, 0.99], [11.66, 7.91, 13.09], [9.98, 1.83, 10.41], [2.01, 8.8, 10.74], [11.27, 6.55, 7.3], [14.41, 3.99, 6.62], [9.49, 1.47, 2.73], [3.14, 12.66, 3.38], [9.72, 6.22, 10.97], [6.43, 1.99, 7.83], [7.53, 9.63, 10.49], [12.3, 13.88, 10.06], [3.32, 12.71, 9.85], [8.12, 4.77, 9.14], [7.77, 12.63, 3.38], [12.92, 9.03, 4.11], [0.32, 13.45, 6.97], [0.44, 1.77, 5.46], [14.41, 8.25, 12.09], [3.65, 4.58, 8.12], [2.88, 1.85, 8.45], [12.11, 12.68, 3.3], [14.76, 14.76, 1.86], [0.82, 0.36, 13.59]]}}, "density": {"method": "The volume that VASP's r²SCAN+rVV10 gave after the learned potential's quench.", "known_error": "It was about 4% under the measured density in 32 chalcogenide glasses and films.", "g_per_cm3": 5.59}, "thermal_conductivity": {"method": "Calculated by the harmonic theory of Allen and Feldman, in r²SCAN+rVV10 without spin, by our plane-wave PAW DFT code. That relaxed the cell's atoms again at its volume, to 0.003 eV/Å, and found its force constants by perturbation theory, at 300 eV and Γ. They were interpolated to 4×4×4 wavevectors. The long-ranged forces of the Born charges are left out in this cell, where the filled and empty levels at that k-point, which may be a defect's, lie within 0.5 eV, and the levels there are smeared by 0.05 eV. A mode's diffusivity sums its couplings to the others by the heat flux, and we gave that sum's delta function a Gaussian's standard deviation of 0.26 meV, which is four spacings of the lower half of the modes. The modes have Bose–Einstein statistics, and the structure is frozen at every temperature. Anharmonicity, the long free paths of sound waves, any electrons' heat and a film's interfaces are left out.", "known_error": "It usually reads low, and it failed its check on changes. For about 35 chalcogenide glasses and films at room temperature, it gave a median of about 0.75 of the measured value, and 0.6 to 1.15 for eight in ten. Most bulk selenides read about 0.7, as did Ge₂Sb₂Te₅, the best-measured film, while one laboratory's films and two Te-rich glasses mostly read high. It followed the changes among bulk Ge–Ga–Se glasses, but among like tellurides it did worse than assuming none. Other temperatures are unchecked, and many such glasses soften or crystallise below 600 K.", "cautions": ["Some of these results are doubtful; see the notes after them."], "at_300_k_w_per_m_k": 0.13, "along_x_y_and_z_at_300_k_w_per_m_k": [0.126, 0.13, 0.132], "by_temperature_w_per_m_k": {"100 K": 0.123, "150 K": 0.127, "200 K": 0.128, "250 K": 0.129, "300 K": 0.13, "400 K": 0.13, "500 K": 0.13, "600 K": 0.13}, "notes_on_the_results": {"cautions": ["In this cell, some interpolated modes away from Γ are imaginary, and are left out."]}}, "run_times": ["r²SCAN+rVV10 relaxation, perturbation theory and Allen–Feldman sums in our DFT code (97 atoms): 3,096 s on 16 vCPUs (AMD EPYC)."]}